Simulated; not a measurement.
{"formula": "La3Ir4Sn13", "space_group": "Pm-3n", "property": "orbital make-up of the electronic states", "method": {"name": "r²SCAN, with Löwdin's projections of the states", "program": "our DFT code", "known_error": "In our tests on 61 crystals, our DFT code and VASP agreed within 0.05 eV on a centre and 1 point on a share nine times in ten, but another choice of orbitals often changes a share by 10 to 60% of itself, and typically moves a centre by 0.1 eV, or by 0.3 for an early metal's d and 0.7 for a metal's p."}, "notes": ["Our DFT code projects the states on free atoms' orbitals, made orthogonal by Löwdin's method, and our own script averages over energy, so counts and shares are approximate.", "A shell's centre is the mean energy of the middle 80% of its filled states, over all its element's atoms, and its marks are the means around their 10% and 90% points. Its count includes its share of the bonds, so a formally empty shell has one too.", "Energies are from the Fermi level, and states are counted down to −12 eV, or −17 for La 5d, Sn 5s and Sn 5p. A shell may have gaps between its marks, so its centre is a mean and needn't be a level. Weight in a distant band can pull a mark far out, and the centre too.", "Densities of states are of both spins, and are converged to about 5%, except beside narrow peaks and in dips. Those at the Fermi level are averaged over about 0.1 eV, so beside a steep edge they take in its tail.", "The rest of the states lies in shells that aren't named, such as most elements' outer s, or in no orbital, as between the atoms. Most metals' empty p shells aren't projected on, so their neighbours' counts and shares take in part of that weight.", "The d shell of La is wide enough to take in part of the neighbours' states, so its weight in the filled states and at the Fermi level can be too high.", "The f shell of La is empty in the free atom, so its count is mixed in from other states, and its weight in the filled states and at the Fermi level depends much on the projection.", "These states are calculated without spin–orbit coupling, which would split Ir 5d and Sn 5p."], "structure": {"cell": {"a": 9.819}, "sites": [["La", "6c", 0.25, 0, 0.5], ["Ir", "8e", 0.25, 0.25, 0.25], ["Sn", "2a", 0, 0, 0], ["Sn", "24k", 0, 0.1525, 0.3048]], "relaxed_in": "r²SCAN", "starting_structure": "a calculated one from the Materials Project"}, "values": {"filled_shells": {"La 5d": {"electrons_per_atom": 2.2, "centre_eV": -3.01, "lower_mark_eV": -7.9, "upper_mark_eV": -0.6}, "La 4f": {"electrons_per_atom": 0.2, "centre_eV": -1.65, "lower_mark_eV": -4.9, "upper_mark_eV": -0.2}, "Ir 5d": {"electrons_per_atom": 8.1, "centre_eV": -3.04, "lower_mark_eV": -4.9, "upper_mark_eV": -1.4}, "Sn 5s": {"electrons_per_atom": 1.4, "centre_eV": -7.4, "lower_mark_eV": -9.9, "upper_mark_eV": -2.7}, "Sn 5p": {"electrons_per_atom": 2.5, "centre_eV": -3.23, "lower_mark_eV": -7.6, "upper_mark_eV": -0.7}}, "states_at_the_fermi_level_per_eV_per_atom": 0.35, "mean_states_per_eV_per_atom_in_ranges_from_the_fermi_level": {"−1.5 to 0 eV": 0.49, "−0.3 to 0 eV": 0.43, "0 to 0.3 eV": 0.19, "0 to 1.5 eV": 0.42}, "shares_at_the_fermi_level_percent": {"Sn 5p": 52, "La 5d": 16, "Ir 5d": 12, "Sn 5s": 8, "La 4f": 4, "the rest": 8}, "states_at_the_fermi_level_per_eV_per_atom_of_its_element": {"La 5d": 0.37, "La 4f": 0.099, "Ir 5d": 0.2, "Sn 5s": 0.045, "Sn 5p": 0.29}}, "ground_state": {"method": "r²SCAN", "program": "our DFT code", "energy_above_hull_meV_per_atom": 0, "magnetic_order": "none"}, "notes_on_the_results": {"notes": ["Within 1.5 eV of the Fermi level the density of states, per eV and atom and averaged over about 0.1 eV, is highest (0.99) at the upper end of that range. Within 1.5 eV of the Fermi level it is lowest (0.092) at +0.20 eV."]}, "run_times": {"this_property": ["Our DFT code, r²SCAN single point with density of states (40 atoms, 4×4×4 k-mesh, 7×7×7 k-mesh for the density of states): 90 s on 16 vCPUs (AMD EPYC)."]}}